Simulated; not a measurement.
{"formula": "La2Cu4Ge3Si", "space_group": "P-4m2", "property": "plasma frequency and Fermi velocity", "method": {"name": "r²SCAN", "program": "The DFT code and BoltzTraP2 26.3.1", "known_error": "In our tests on 28 metals, its plasma frequencies missed the measured ones by 13% in the median and were mostly too high, most of all in the magnets Fe and FeSn, at 1.7 and 2.6 times the measured."}, "notes": ["BoltzTraP2 interpolated the bands from 1887 irreducible k-points. The sums over the Fermi surface are at 300 K, without spin–orbit coupling. The plasma frequency is Drude's, unscreened. All electrons are taken to have one mean free path λ, which isn't calculated. Correlations that make electrons heavier are left out."], "structure": {"cell": {"a": 4.231, "c": 9.959}, "sites": [["La", "2g", 0, 0.5, 0.2499], ["Cu", "1a", 0, 0, 0], ["Cu", "1b", 0.5, 0.5, 0], ["Cu", "2g", 0, 0.5, 0.6223], ["Ge", "1c", 0.5, 0.5, 0.5], ["Ge", "2g", 0, 0.5, 0.8703], ["Si", "1d", 0, 0, 0.5]], "relaxed_in": "r²SCAN", "starting_structure": "a calculated one from the Alexandria database"}, "values": {"plasma_frequency_eV": 4.24, "rms_fermi_velocity_1e5_m_per_s": 6.09, "resistivity_times_mean_free_path_1e-16_ohm_m2": 17.7, "lowest_plasma_frequency_eV": 3.77, "highest_plasma_frequency_eV": 4.46, "resistivity_times_mean_free_path_along_best_axis_1e-16_ohm_m2": 15.7, "resistivity_times_mean_free_path_along_worst_axis_1e-16_ohm_m2": 23.6}, "ground_state": {"method": "r²SCAN", "program": "dft", "energy_above_hull_meV_per_atom": 45, "magnetic_order": "none"}, "notes_on_the_results": {"notes": ["The plasma frequency is 4.46 eV in the ab plane and 3.77 along c, with a root mean square of 4.24. On their own k-mesh, these sums have 0.33 states per eV and atom at the Fermi level.", "The resistivity times λ is 15.7 × 10⁻¹⁶ Ω m² in the ab plane and 23.6 along c, with a harmonic mean of 17.7."]}, "run_times": {"this_property": ["r²SCAN single point with band energies (10 atoms, 256 k-points, bands at 50 k-points): 27 s on 4 vCPUs (AMD EPYC).", "r²SCAN single point with band energies, 9 runs (10 atoms, 256 k-points): from 11 s (bands at 126 k-points) to 41 s (bands at 943 k-points) on 16 vCPUs (AMD EPYC), summing to 4.3 min.", "BoltzTraP2, band interpolation and Boltzmann transport, 5 runs (10 atoms): from 3 s (4 bands, 50 irreducible k-points) to 26 s (6 bands, 1,887 irreducible k-points) on 4 vCPUs (AMD EPYC), summing to 48 s.", "Together these used 74 vCPU-minutes."]}}